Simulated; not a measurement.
{"formula": "ScMnSi", "space_group": "P-62m", "property": "phonon-limited electrical resistivity", "method": {"name": "Harmonic phonons and their coupling to each spin's electrons by linear response in PBEsol, without spin–orbit coupling, and then the Boltzmann equation with the spins held in the ground state's order, whose result our own script scales to the converged plasma energies", "program": "dft", "known_error": "It leaves out magnons and disorder of the spins, and in our tests it gave 0.24 to 0.79 times the measured resistivities of seven magnets that are ordered at 300 K, and Fe's current a polarisation of 21%, against 77% measured in a film (arXiv:2412.20531)."}, "notes": ["The mesh of phonons stands for a supercell 11 Å wide.", "Magnons and disorder of the spins are left out. They add to the resistivity and mix the two spins' currents, the more so the nearer the ordering temperature is, which isn't calculated here.", "A magnet's phonons are interpolated plainly, with no correction from the mesh for the Fermi surface, which can put λ a fifth or more off.", "These numbers are for spins that are held in order, which can itself make directions differ. If the real crystal orders only below 300 K, or not at all, then at 300 K its current isn't polarised, and any disordered moments may scatter more than the phonons do.", "It's in PBEsol since we don't run r²SCAN's linear response on magnets.", "The remaining notes are on the crystal's structure and ground state.", "A real form can lie above another if it is made at high pressure or temperature. DFT can also misrank two forms, as r²SCAN puts rutile above anatase, and hcp Co above bcc.", "r²SCAN can give a metal moments that are too large, or that the real one lacks, and can choose the wrong order.", "r²SCAN's large moments on Mn made several metals' volumes over 5% too large in our tests."], "caution": "Some of these results are doubtful; see the notes after them.", "values": {"resistivity_300K_microohm_cm": 140, "principal_resistivity_300K_microohm_cm": [55, 580, 700], "current_weighted_mean_free_path_300K_nm": 1.8, "size_of_the_currents_spin_polarisation_percent": 0, "carriers_by_spin": {"each": {"plasma_energy_eV": 1.3, "states_at_fermi_level_per_eV_per_atom": 0.37, "electron_phonon_coupling_lambda": 0.43, "transport_electron_phonon_coupling": 0.44}}}, "structure": {"cell": {"a": 6.592, "c": 3.935}, "sites": [["Sc", "3f", 0.4218, 0, 0], ["Mn", "3g", 0.7607, 0, 0.5], ["Si", "1a", 0, 0, 0], ["Si", "2d", "1/3", "2/3", 0.5]], "relaxed_in": "r²SCAN", "starting_structure": "a calculated one from the Materials Project"}, "ground_state": {"method": "r²SCAN", "program": "dft", "energy_above_hull_meV_per_atom": 8, "magnetic_order": "antiferromagnetic"}, "notes_on_the_results": {"notes": ["The values aren't for the structure given, but for the one to which it relaxes again in PBEsol, where its volume is 7.8% smaller and its cell's proportions change by 2%. The moments within its atoms' spheres are 35% below the ground state's.", "The resistivity that is given without an axis is the inverse of the conductivity's mean over directions, any mean free path is a mean too, and each plasma energy a root mean square. The mean free path is so short that a real crystal's resistivity would begin to saturate.", "The two spins conduct alike along every direction, so the current isn't polarised.", "Any mean free path isn't scaled to the converged plasma energies, and its convergence wasn't checked. With an eighth of the points on the mesh for the Fermi surface, the resistivity differs by up to 6%. For any spin that carries much of the current, the full mesh's density of states is within 3% of the converged one. The phonons' own mesh wasn't refined. At q = (0, 0, 0.5), q = (0.25, 0, 0), q = (0.25, 0, 0.5), q = (0.25, −0.5, 0.5), q = (0.5, −0.5, 0) and q = (0.5, −0.5, 0.5) in the reciprocal axes of the cell that is given, where a distortion would double the magnetic cell, the phonons are merely interpolated, so an instability there could be missed.", "The remaining notes are on the crystal's structure and ground state.", "The crystal lies 8 meV per atom above another structure of this formula, one built by analogy with a form of ScFeSi, in space group Pnma.", "A non-collinear magnetic order, of which none was calculated, is likely to be lower.", "In its magnetic order, a distortion strains the crystal by up to 0.3% and shifts atoms by up to 0.02 Å, which is averaged out in the structure that is given."]}, "run_times": {"this_property": ["PBEsol single point (18 atoms, 30 k-points, spin-polarised): 20 s on 4 vCPUs (Intel Xeon).", "PBEsol single point (18 atoms, 336 k-points, spin-polarised): 40 s on 16 vCPUs (Intel Xeon).", "PBEsol relaxation (18 atoms, 144 k-points, spin-polarised, 7 steps): 63 s on 16 vCPUs (Intel Xeon).", "PBEsol DFPT electron–phonon coupling with its ground state and Boltzmann resistivity (18 atoms, 162 k-points, 6-point q-mesh, 3,072-point fine k- and q-mesh, spin-polarised): 3.8 h on 60 vCPUs (Intel Xeon).", "Together these used 226 vCPU-hours."]}}